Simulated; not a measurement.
{"formula": "BaMg2RhZn", "space_group": "P4/mmm", "property": "relaxed structure and formation energy", "method": {"name": "r²SCAN", "program": "dft", "known_error": "On alloys and other crystals with few anions or none in our tests, it missed measured formation enthalpies by 0.05 eV per atom and volumes by 1.5% on average. Its competing phases and elements may have used any of our builds. Put on one zero, their energies agreed within 0.13 meV per atom in nine of ten, but about one magnetic run in fifty ended in another state."}, "notes": ["A learned potential took the relaxation's first steps, and DFT finished it. No distortion of lower symmetry was looked for, except any that an order of spins or orbitals brings, so the crystal may be unstable against one.", "The hull is built from a list of measured and predicted phases of these elements, in the same method. Most of those were relaxed by a learned potential and then loosely by DFT, which in a few left the potential's cell as it was.", "In our tests the cohesive energies of 22 transition metals missed by 0.4 eV per atom on average, and a compound carries its elements' errors in proportion.", "The states at the Fermi level are averaged over about 0.1 eV.", "The formation energy is relative to bcc Ba, hcp Mg, fcc Rh and hcp Zn.", "Our list of phases has no other structure of this formula, so none was compared."], "structure": {"cell": {"a": 5.03, "c": 5.012}, "sites": [["Ba", "1a", 0, 0, 0], ["Mg", "2e", 0, 0.5, 0.5], ["Rh", "1d", 0.5, 0.5, 0.5], ["Zn", "1c", 0.5, 0.5, 0]], "relaxed_in": "r²SCAN", "before_relaxation": {"source": "a calculated one from the Alexandria database", "space_group": "P4/mmm", "cell": {"a": 5.056, "c": 5.059}, "sites": [["Ba", "1a", 0, 0, 0], ["Mg", "2e", 0, 0.5, 0.5], ["Rh", "1d", 0.5, 0.5, 0.5], ["Zn", "1c", 0.5, 0.5, 0]]}}, "values": {"formation_energy_eV_per_atom": -0.295, "energy_above_hull_meV_per_atom": 48, "cohesive_energy_eV_per_atom": 2.77, "band_gap_eV": 0.0, "states_at_fermi_level_per_eV_per_atom": 0.56, "unenhanced_sommerfeld_coefficient_mJ_per_K2_per_mol_of_atoms": 1.33, "density_g_per_cm3": 4.64, "volume_Å3_per_atom": 25.36, "magnetic_order": "none", "dimensions_of_bonding": 3, "is_polar": false, "nearest_neighbours_Å": {"Rh–Zn": 2.51, "Mg–Rh": 2.52, "Ba–Mg": 3.55}, "neighbours": {"Ba": "8 Mg at 3.55 Å and 4 Zn at 3.56 Å [cuboctahedron]", "Mg": "2 Rh at 2.52 Å (180° apart), 4 Ba at 3.55 Å, 4 Zn at 3.55 Å and 4 Mg at 3.56 Å", "Rh": "2 Zn at 2.51 Å and 4 Mg at 2.52 Å", "Zn": "2 Rh at 2.51 Å (180° apart), 8 Mg at 3.55 Å and 4 Ba at 3.56 Å"}, "lowest_mixture_of_other_formulas": [{"formula": "Mg2RhZn", "space_group": "Cmcm", "share_of_atoms": 0.711, "formation_energy_eV_per_atom": -0.423, "structure_is_from": "OQMD"}, {"formula": "Ba6Rh", "space_group": "Pnma", "share_of_atoms": 0.156, "formation_energy_eV_per_atom": -0.163, "structure_is_from": "Alexandria"}, {"formula": "BaMg2", "space_group": "P6_3/mmc", "share_of_atoms": 0.067, "formation_energy_eV_per_atom": -0.097, "structure_is_from": "the Materials Project"}, {"formula": "Ba2Zn", "space_group": "I4/mmm", "share_of_atoms": 0.067, "formation_energy_eV_per_atom": -0.149, "structure_is_from": "the Materials Project"}], "energy_above_that_mixture_meV_per_atom": 48}, "notes_on_the_results": {"notes": ["No lower state came from starting with parallel spins."]}, "run_times": {"relaxation_and_ground_state": ["The learned potential PET-MAD, first guess at the structure, which DFT may not use (5 atoms): 10 s on 4 vCPUs (AMD EPYC).", "r²SCAN single point, 5 runs (5 atoms): from 6 s (250 k-points, light settings) to 13 s (5×5×5 k-mesh, spin-polarised) on 4 vCPUs (AMD EPYC), summing to 49 s.", "r²SCAN relaxation, 2 runs (5 atoms): 16 s (288 k-points, 5 steps) and 17 s (686 k-points, 4 steps) on 4 vCPUs (AMD EPYC).", "r²SCAN single point with band energies (5 atoms, 360 k-points, bands at 165 k-points): 9 s on 4 vCPUs (AMD EPYC).", "Together these used 6.7 vCPU-minutes."]}}